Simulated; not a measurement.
{"formula": "GaAsO3", "space_group": "Cm", "property": "Bader charges", "method": {"name": "r²SCAN, with Bader's analysis of the density", "program": "our DFT code", "known_error": "In our tests on over 100 crystals, our DFT code's and VASP's mean charges of an element differed by 0.01 e in the median, and by about 0.3 e at most, in perchlorates, where our DFT code's match a calculation with all the electrons."}, "notes": ["A Bader charge is not an oxidation state: in a salt it's usually smaller, and in an alloy it also counts how the atoms share the space.", "Our own script averages the atoms' charges, and gives any maximum of the density on a bond between two like atoms of a non-metal or metalloid to those atoms.", "The remaining notes are on the crystal's structure and ground state.", "The gap in r²SCAN is typically 20 to 30% too narrow, by our tests."], "caution": "The crystal's structure or ground state is in some doubt; see the notes after the results.", "values": {"mean_charges_e": {"Ga": 2.03, "As": 1.8, "O": -1.28}, "mean_basin_volumes_Å3": {"Ga": 7.6, "As": 15.3, "O": 13.2}}, "structure": {"cell": {"a": 5.861, "b": 5.495, "c": 3.886, "beta": 94.33}, "sites": [["Ga", "2a", 0, 0, 0], ["As", "2a", 0.3795, 0, 0.6306], ["O", "2a", 0.0774, 0, 0.4819], ["O", "4b", 0.3059, 0.2284, 0.9389]], "relaxed_in": "r²SCAN", "starting_structure": "a calculated one from the Alexandria database"}, "ground_state": {"method": "r²SCAN", "program": "our DFT code", "energy_above_hull_meV_per_atom": 86, "magnetic_order": "none"}, "notes_on_the_results": {"notes": ["The remaining notes are on the crystal's structure and ground state.", "The crystal's relaxation moved far from the starting structure."]}, "run_times": {"this_property": ["Our DFT code, r²SCAN single point with Bader charges (5 atoms, 600 k-points): 15 s on 4 vCPUs (AMD EPYC)."]}}